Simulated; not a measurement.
{"property": "formation energy and charge levels of a defect in a 2D semiconductor or insulator", "host": "monolayer GeSe (puckered)", "formula": "GeSe", "defect": "an adatom of Y", "symbol": "Y_ad", "series": ["Adatoms on monolayer GeSe, with what is put in changing", "Monolayers with Y as an adatom, with the host changing"], "method": "Plane-wave PAW DFT in our DFT code, on a free-standing monolayer that repeats only in its plane, with no symmetry and no vibrations. r²SCAN+rVV10 made 98 rough relaxations in a cell of 48 sites at one k-point, from different sites, remade bonds, random moves and net spins, and from the lowest neutral shapes among 120 relaxations in a learned potential. The search had no starts from the learned potential PET-MAD. In 3,051 other cases its starts gave a neutral form over 0.1 eV (4% of a typical gap) below the other first starts' in 1.0%, and such a form of another defect in 2.4%. That test covered only neutral states. r²SCAN+rVV10 relaxed the lowest few at each charge in the main cell of 100 sites at Γ, and HSE06, which has no dispersion here, relaxed the lowest few of those, and each charge's shape at the next. r²SCAN+rVV10 also tried HSE06's lowest. rev-vdW-DF2 relaxed only r²SCAN+rVV10's lowest, or failing that HSE06's. Each of these three functionals has its own lattice, which is held. Forces were brought under 0.025 eV/Å. The charges from −2 to +2 were tried. The screened hybrid is a single point on HSE06's structure. It is r²SCAN with a share of exact exchange that follows the sheet's calculated screening, from 8% at short range to 100% at long range. Spin–orbit coupling is only in the values that name it, which are single points with any moment along the normal. Each listed charge's lowest state in the main cell was tested by our DFT code's search for lower electronic states. A charged cell is corrected to a lone defect by our own form of the dielectric-slab correction (after Komsa and others, Phys. Rev. X 4, 031044), with r²SCAN+rVV10's static polarisabilities and the far atoms' potentials.", "lab_check_and_known_error": "This kind missed its lab check for levels, sites and ionisation energies, and passed it for the type of doping. The levels were measured by tunnelling in Mo and W dichalcogenides on substrates, while these sheets are free, and are themselves uncertain by 0.1 to 0.35 eV. With spin–orbit shifts added, HSE06's one-electron levels missed 21 measured depths by 0.30 eV on average (14% of the gap, against a mark of 10%), mostly by being shallower, and ordered 87% of clearly different pairs rightly. Its charge transition levels missed 12 by 0.29 eV (15%), the screened hybrid's by 0.27 (14%), and both ordered only 55% rightly. HSE06 had the measured type of doping in 24 of 26 cases, and the site, shape or spin in 10 of 14, some of them measured on thicker crystals, and two hosts' ionisation energies missed by 3% on average. Before doubtful measurements were set aside those were 25 of 29, 10 of 15 and, for three hosts, 6%. No formation energy was checked against a measurement. In r²SCAN+rVV10, and mostly in Mo and W dichalcogenides, a cell about twice as large moved formation energies and levels by 0.02 eV on average (under 1% of the mean energy or gap), though a shallow carrier's can move by 0.2. In that functional VASP repeated 49 formation energies to 0.02 eV on average (0.7% of their mean size), and 99 levels to under 0.01 eV (0.3% of the gap). In 59 cases from across this kind, a search with three times the starts found an HSE06 state that was over 0.1 eV lower (4% of a typical gap) at 10 of 195 charges, by up to 0.85 eV, though at none in a Mo or W dichalcogenide.", "definitions": "A defect counts as named while its guests stay near their sites and no other atom leaves its own by most of a bond. Other defects of the same atoms, such as swaps, weren't searched in full. Charge transition levels are thermodynamic, between the lowest shapes and spins found at each charge, and include the weakly screened energy of charging a sheet in vacuum. Of the band gaps, only the screened hybrid's and G₀W₀'s have that energy too, so a level just beyond another method's edge (a negative depth) can be inside a free sheet's gap. The screened hybrid's depths can be a few tenths of an eV too large, as its gap is mostly wider than G₀W₀'s and lacks spin–orbit coupling. A substrate or a dielectric would narrow the gap, and make donors and acceptors shallower. A carrier spreads over the cell if its mean weight on the outer half of the atoms is over 60% of that on all. A charge that is only such a carrier isn't counted, and a method that doesn't hold a charge has no value for its levels. A defect that is positive at mid-gap acts as a donor, and one that is negative as an acceptor, while a neutral one may still be a deep trap. There two charges are given where a level lies within 0.1 eV, and a neutral defect's spread carrier counts as given up. The screening length is 2π times the in-plane polarisability. One-electron levels are Kohn–Sham eigenvalues above that method's valence band, aligned by the far atoms with no charge correction. They're among the ten bands on either side of the last filled one, less those that spread over the cell. Without spin or spin–orbit coupling each holds two electrons. HSE06's solid reservoirs have r²SCAN+rVV10's cells, which are scaled to its own minimum unless they hold layers, chains or molecules. In a limit that is rich in one of the host's elements, the monolayer sets the other's, and no further compound is considered. A method in which the monolayer is unstable against its elements has no such limits. Heights count from the bent sheet, and nearest atoms are in Å from the defect's middle, with z along the normal. Moments are Hirshfeld's. A small v is a vacancy.", "notes": ["In HSE06 and r²SCAN+rVV10 neutral Y_ad is metastable, since the same atoms are lower as another defect, which is described at the end. No barrier between them was calculated, and no other neutral value is of that form.", "Y_ad(+2) ended with another shape in rev-vdW-DF2 than it started with.", "Y_ad(-1) is counted, in r²SCAN+rVV10 and the runs that start from it, with a net spin of 2 μB (but nearer 0 with spin–orbit coupling, where it's free).", "Y_ad(-1) has another spin within 0.05 eV in HSE06, so its spin is undecided.", "Y_ad(-1) ended with another shape in rev-vdW-DF2 than it started with.", "In r²SCAN+rVV10 the level to the charge -2 lies well inside the conduction band, and isn't listed.", "In HSE06 and the screened hybrid the charge -1 is stable over less than 0.15 eV, which is within the method's error."], "host_values": {"lattice_constants_Å": {"HSE06": [3.798, 4.605], "r²SCAN+rVV10": [3.765, 4.633], "rev-vdW-DF2": [3.96, 4.285]}, "bonds_in_HSE06_Å": {"Ge–Se": [2.52, 2.57]}, "band_gap_eV": {"HSE06": 1.91, "screened hybrid": 2.65, "r²SCAN+rVV10": 1.61, "rev-vdW-DF2": 1.19, "r²SCAN+rVV10 with spin–orbit coupling": 1.57, "G₀W₀ from r²SCAN, on HSE06's structure": 2.65}, "valence_band_from_the_vacuum_eV": {"HSE06": -5.12, "screened hybrid": -5.51, "r²SCAN+rVV10": -4.99, "rev-vdW-DF2": -4.71, "r²SCAN+rVV10 with spin–orbit coupling": -4.97}, "static_screening_length_in_r²SCAN+rVV10_Å": 46.0, "carriers_trapped_by_the_perfect_sheet": {"about": "In the same cells and methods, the sheet with no defect was searched for a pair of holes or of electrons that traps itself, from joined atoms and broken bonds, and in HSE06 for a single carrier, from a few distortions. A positive depth means that they are lower trapped than in the band, and a negative one that the state is metastable. No barrier to trapping was calculated, and none of this was checked against a measurement.", "states": [{"carriers": "an electron", "structure_in_HSE06": "No bond is made or broken. The largest moment is 0.23 μB, on Ge.", "transition": "(0/-1)", "below_the_conduction_band_eV": {"HSE06": -0.34, "screened hybrid": 0.04}}, {"carriers": "two electrons", "structure_in_HSE06": "Of the host's atoms, these have drawn together: Ge–Ge from 3.94 to 2.61 Å, Ge–Se from 3.45 to 2.61 Å and Ge–Se from 3.45 to 2.74 Å. Of the host's atoms, these have drawn apart: Ge–Se from 2.57 to 3.12 Å, Ge–Se from 2.57 to 3.16 Å and Ge–Se from 2.57 to 3.47 Å. The sheet bends by 0.3 Å across the cell.", "transition": "(0/-2)", "below_the_conduction_band_eV": {"HSE06": -0.17, "screened hybrid": 0.22, "r²SCAN+rVV10": -0.33}}]}, "formation_energy_eV_per_formula_unit": {"HSE06": -0.36, "r²SCAN+rVV10": -0.17, "rev-vdW-DF2": -0.29}}, "formation_energy_when_neutral_eV": {"caution": "Some of these results are doubtful; see the notes after them.", "from hcp Y": {"HSE06": 0.81, "r²SCAN+rVV10": 0.77, "rev-vdW-DF2": 1.22}, "notes_on_the_results": {"caution": ["In HSE06 the neutral adatom has moved one of the sheet's atoms 1.4 Å off its site, so this isn't a plain adatom's value. At the charge 0 the same atoms were 2.2 eV lower as another defect, in HSE06, which isn't counted."]}}, "energy_released_as_the_free_neutral_atom_joins_the_sheet_eV": {"HSE06": 3.13, "r²SCAN+rVV10": 3.54, "rev-vdW-DF2": 3.01}, "charge_with_the_Fermi_level_at_mid_gap": {"HSE06": "+1 or 0", "screened hybrid": "+1 or 0", "r²SCAN+rVV10": "+1 or 0", "rev-vdW-DF2": "0"}, "charges_stable_within_the_gap": {"HSE06": [1, 0, -1], "screened hybrid": [1, 0, -1]}, "charge_transition_levels": [{"transition": "(+2/+1)", "from_the_vacuum_eV": {"HSE06": -5.62, "screened hybrid": -5.69, "r²SCAN+rVV10": -5.66, "rev-vdW-DF2": -4.92, "r²SCAN+rVV10 with spin–orbit coupling": -5.66}, "above_the_valence_band_eV": {"HSE06": -0.51, "screened hybrid": -0.18, "r²SCAN+rVV10": -0.67, "rev-vdW-DF2": -0.21, "r²SCAN+rVV10 with spin–orbit coupling": -0.69}, "below_the_conduction_band_eV": {"HSE06": 2.42, "screened hybrid": 2.83, "r²SCAN+rVV10": 2.28, "rev-vdW-DF2": 1.39, "r²SCAN+rVV10 with spin–orbit coupling": 2.25}}, {"transition": "(+1/0)", "caution": "Some of these results are doubtful; see the notes after them.", "from_the_vacuum_eV": {"HSE06": -4.1, "screened hybrid": -4.2, "r²SCAN+rVV10": -4.25, "rev-vdW-DF2": -4.27, "r²SCAN+rVV10 with spin–orbit coupling": -4.25}, "above_the_valence_band_eV": {"HSE06": 1.02, "screened hybrid": 1.31, "r²SCAN+rVV10": 0.74, "rev-vdW-DF2": 0.44, "r²SCAN+rVV10 with spin–orbit coupling": 0.72}, "below_the_conduction_band_eV": {"HSE06": 0.89, "screened hybrid": 1.34, "r²SCAN+rVV10": 0.87, "rev-vdW-DF2": 0.75, "r²SCAN+rVV10 with spin–orbit coupling": 0.85}, "notes_on_the_results": {"caution": ["In HSE06 the neutral adatom has moved one of the sheet's atoms 1.4 Å off its site, so this isn't a plain adatom's value. At the charge 0 the same atoms were 2.2 eV lower as another defect, in HSE06, which isn't counted."]}}, {"transition": "(0/-1)", "caution": "Some of these results are doubtful; see the notes after them.", "from_the_vacuum_eV": {"HSE06": -3.22, "screened hybrid": -3.22, "r²SCAN+rVV10": -3.32, "rev-vdW-DF2": -3.4, "r²SCAN+rVV10 with spin–orbit coupling": -3.29}, "above_the_valence_band_eV": {"HSE06": 1.89, "screened hybrid": 2.29, "r²SCAN+rVV10": 1.67, "rev-vdW-DF2": 1.32, "r²SCAN+rVV10 with spin–orbit coupling": 1.68}, "below_the_conduction_band_eV": {"HSE06": 0.01, "screened hybrid": 0.36, "r²SCAN+rVV10": -0.06, "rev-vdW-DF2": -0.13, "r²SCAN+rVV10 with spin–orbit coupling": -0.11}, "notes_on_the_results": {"caution": ["In HSE06 the neutral adatom has moved one of the sheet's atoms 1.4 Å off its site, so this isn't a plain adatom's value. In HSE06 and the screened hybrid the perfect sheet's own level for trapped electrons is deeper than this one or within 0.2 eV of it, so in this step the defect holds them little better, if at all. At the charge -1, r²SCAN+rVV10 has another shape or spin than HSE06, and rev-vdW-DF2 starts from that. At the charge 0 the same atoms were 2.2 eV lower as another defect, in HSE06, which isn't counted."]}}], "agreement_of_the_methods": "HSE06, r²SCAN+rVV10 and rev-vdW-DF2 agree on the sign of the formation energy from the elements, and span 0.45 eV, or 37% of the largest. HSE06, screened hybrid, r²SCAN+rVV10 and rev-vdW-DF2 agree on its charge at mid-gap, though a level lies close to there. From the vacuum, the 4 functionals' (+2/+1) levels span 0.77 eV, or 40% of HSE06's gap. From the vacuum, the 4 functionals' (+1/0) levels span 0.17 eV, or 9% of HSE06's gap. From the vacuum, the 4 functionals' (0/-1) levels span 0.18 eV, or 9% of HSE06's gap.", "states": [{"charge": 2, "method": "HSE06", "net_spin_μB": 1, "structure": "One Ge lies 0.29 Å outwards and 1.33 Å sideways from a site of Ge, with 2 Se at 2.48 and 2.61 Å, 1 Ge at 2.75 Å and 1 Y at 3.05 Å. From it, that site's other neighbours are 1 Se at 4.05 Å. One Y lies 1.41 Å beyond the sheet's outer plane of atoms, bridging two atoms, with 2 Se at 2.60 and 2.62 Å and 2 Ge at 2.99 and 3.05 Å. Of the host's atoms, these have drawn apart: Ge–Se from 2.57 to 3.26 Å. The sheet bends by 0.2 Å across the cell.", "largest_moments_μB": ["Ge 0.23", "Ge 0.16", "Y 0.16", "Se 0.08", "Ge 0.06"], "Bader_charges_e": ["Ge +0.32", "Y +1.77"], "one_electron_levels_in_the_gap_eV": {"HSE06": ["1.54: up, empty, 43% on Ge, 35% on Y, 22% on Se", "1.62: up, empty, 45% on Ge, 29% on Y, 26% on Se", "1.78: up, empty, 46% on Ge, 28% on Y, 27% on Se", "0.73: down, empty, 57% on Ge, 31% on Se, 12% on Y", "1.60: down, empty, 45% on Ge, 33% on Y, 22% on Se", "1.68: down, empty, 46% on Ge, 27% on Se, 27% on Y", "1.84: down, empty, 47% on Ge, 28% on Se, 25% on Y"], "r²SCAN+rVV10 with spin–orbit coupling": ["0.39: empty", "1.09: empty", "1.14: empty", "1.25: empty", "1.31: empty", "1.49: empty", "1.55: empty"]}, "charge_correction_eV": 2.69, "nearest_atoms": ["Ge -0.87 0.93 1.70", "Y 0.44 -1.58 2.84", "Se 0.18 1.21 -0.53", "Se 2.58 -1.18 1.43", "Se -1.71 -1.52 1.34", "Ge -3.55 1.16 1.11", "Ge 0.46 -4.11 1.25", "Se -1.49 3.83 1.16", "Se 2.29 3.66 1.45", "Ge 2.17 2.90 -0.91", "Ge -1.38 3.11 -1.28", "Ge 2.39 -1.64 -1.09"], "next_states_found": [{"higher_by_eV": {"HSE06": 0.02}, "net_spin_μB": 1, "structure": "One Y lies 1.62 Å beyond the sheet's outer plane of atoms, in a hollow, with 2 Se at 2.70 Å and 2 Ge at 2.87 and 3.15 Å."}]}, {"charge": 1, "method": "HSE06", "net_spin_μB": 0, "structure": "One Ge lies 0.28 Å outwards and 1.36 Å sideways from a site of Ge, with 2 Se at 2.51 and 2.57 Å, 1 Ge at 2.66 Å and 1 Y at 2.93 Å. From it, that site's other neighbours are 1 Se at 4.13 Å. One Y lies 1.38 Å beyond the sheet's outer plane of atoms, with 2 Se at 2.62 Å and 2 Ge at 2.93 and 3.00 Å. Of the host's atoms, these have drawn apart: Ge–Se from 2.57 to 3.39 Å. The sheet bends by 0.3 Å across the cell.", "Bader_charges_e": ["Ge +0.11", "Y +1.74"], "one_electron_levels_in_the_gap_eV": {"HSE06": ["1.63: empty, 47% on Ge, 29% on Y, 24% on Se", "1.68: empty, 42% on Ge, 33% on Y, 25% on Se", "1.83: empty, 47% on Ge, 27% on Se, 26% on Y"], "r²SCAN+rVV10 with spin–orbit coupling": ["1.20 (×2): empty", "1.32 (×2): empty"]}, "charge_correction_eV": 0.77, "nearest_atoms": ["Ge -0.94 0.80 1.84", "Y 0.51 -1.52 2.89", "Se 0.16 1.21 -0.38", "Se -1.71 -1.63 1.51", "Se 2.67 -1.19 1.46", "Ge -3.55 1.22 1.56", "Ge 0.48 -4.07 1.32", "Se -1.57 3.87 1.32", "Ge 2.12 2.88 -0.80", "Se 2.28 3.69 1.54", "Se -3.39 1.51 -0.89", "Ge -1.43 3.09 -1.09", "Ge 2.41 -1.59 -1.04", "Ge -1.52 -1.75 -1.01"]}, {"charge": 0, "method": "HSE06", "net_spin_μB": 1, "structure": "One Ge lies 0.32 Å outwards and 1.33 Å sideways from a site of Ge, with 2 Se at 2.54 Å, 1 Ge at 2.64 Å and 1 Y at 3.00 Å. From it, that site's other neighbours are 1 Se at 4.03 Å. One Y lies 1.52 Å beyond the sheet's outer plane of atoms, with 2 Se at 2.63 and 2.65 Å and 2 Ge at 2.89 and 3.00 Å. Of the host's atoms, these have drawn apart: Ge–Se from 2.57 to 3.46 Å. The sheet bends by 0.3 Å across the cell.", "largest_moments_μB": ["Y 0.44", "Ge 0.17", "Ge 0.08", "Ge 0.06"], "Bader_charges_e": ["Ge +0.12", "Y +1.51"], "one_electron_levels_in_the_gap_eV": {"HSE06": ["0.12: up, filled, 51% on Ge, 42% on Se, 7% on Y", "1.05: up, filled, 43% on Ge, 36% on Y, 20% on Se", "1.81: up, empty, 49% on Ge, 28% on Se, 23% on Y", "0.15: down, filled, 54% on Ge, 38% on Se, 7% on Y", "1.74: down, empty, 54% on Ge, 24% on Se, 22% on Y"], "r²SCAN+rVV10 with spin–orbit coupling": ["0.13 (×2): filled", "0.89: filled", "1.40: empty", "1.46: empty", "1.54: empty"]}, "nearest_atoms": ["Ge -0.94 0.79 1.84", "Y 0.55 -1.58 2.94", "Se 0.12 1.30 -0.39", "Se -1.61 -1.62 1.39", "Se 2.50 -1.22 1.20", "Ge -3.53 1.25 1.57", "Ge 0.47 -3.98 1.33", "Se -1.61 3.93 1.33", "Ge 2.08 2.94 -0.81", "Se 2.24 3.75 1.54", "Se -3.44 1.58 -0.88", "Ge -1.47 3.16 -1.08", "Ge 4.25 0.61 1.56"]}, {"charge": -1, "method": "HSE06", "net_spin_μB": 0, "structure": "One Ge lies 0.28 Å outwards and 1.27 Å sideways from a site of Ge, with 2 Se at 2.51 and 2.56 Å, 1 Ge at 2.64 Å and 1 Y at 3.04 Å. From it, that site's other neighbours are 1 Se at 3.90 Å. One Y lies 1.65 Å beyond the sheet's outer plane of atoms, with 2 Se at 2.67 and 2.69 Å and 2 Ge at 2.89 and 3.04 Å. Of the host's atoms, these have drawn apart: Ge–Se from 2.57 to 3.49 Å. The sheet bends by 0.3 Å across the cell.", "Bader_charges_e": ["Ge +0.14", "Y +1.29"], "one_electron_levels_in_the_gap_eV": {"HSE06": ["0.24: filled, 56% on Ge, 35% on Se, 9% on Y", "1.32: filled, 46% on Ge, 33% on Y, 21% on Se"], "r²SCAN+rVV10 with spin–orbit coupling": ["0.14: filled", "0.19: filled", "0.95: filled", "0.99: filled", "1.48 (×2): empty"]}, "charge_correction_eV": 0.56, "nearest_atoms": ["Ge -0.90 0.76 1.74", "Y 0.53 -1.60 3.01", "Se 0.11 1.31 -0.55", "Se -1.54 -1.62 1.29", "Ge -3.49 1.26 1.53", "Se 2.39 -1.25 1.11", "Ge 0.46 -3.94 1.33", "Se -1.63 3.94 1.27", "Se 2.20 3.75 1.47", "Ge 2.07 2.93 -0.90", "Ge 4.13 0.53 1.57", "Se -3.47 1.61 -0.93", "Ge -1.50 3.18 -1.15"], "next_states_found": [{"higher_by_eV": {"HSE06": 0.04}, "net_spin_μB": 2, "structure": "One Ge lies 1.09 Å beyond the sheet's outer plane of atoms, bridging two atoms, with 1 Se at 2.47 Å, 1 Ge at 2.57 Å and 1 Y at 2.87 Å. One Y lies 1.54 Å beyond the sheet's outer plane of atoms, in a hollow, with 2 Se at 2.66 and 2.68 Å and 2 Ge at 2.87 and 2.91 Å. A site of Ge is empty, and around it Se–Se is 3.76, 3.90 and 4.22 Å, against 3.79 Å in the perfect sheet. Of the host's atoms, these have drawn apart: Ge–Se from 2.57 to 3.58 Å. The sheet bends by 0.4 Å across the cell."}, {"higher_by_eV": {"HSE06": 0.1}, "net_spin_μB": 2, "structure": "One Ge lies 0.32 Å outwards and 1.30 Å sideways from a site of Ge, with 2 Se at 2.54 and 2.59 Å, 1 Ge at 2.63 Å and 1 Y at 2.99 Å. From it, that site's other neighbours are 1 Se at 3.97 Å. One Y lies 1.60 Å beyond the sheet's outer plane of atoms, in a hollow, with 2 Se at 2.69 Å and 2 Ge at 2.87 and 2.99 Å. Of the host's atoms, these have drawn apart: Ge–Se from 2.57 to 3.44 Å. The sheet bends by 0.4 Å across the cell."}]}], "lowest_neutral_shapes_of_the_search": [{"method": "r²SCAN+rVV10, roughly, in the small cell", "above_the_lowest_eV": 0.0, "net_spin_μB": 1, "structure": "One Ge lies 0.26 Å outwards and 1.22 Å sideways from a site of Ge, with 2 Se at 2.54 Å, 1 Ge at 2.61 Å and 1 Y at 2.99 Å. From it, that site's other neighbours are 1 Se at 3.89 Å. One Y lies 1.52 Å beyond the sheet's outer plane of atoms, with 2 Se at 2.63 and 2.65 Å and 2 Ge at 2.87 and 2.99 Å. Of the host's atoms, these have drawn apart: Ge–Se from 2.56 to 3.30 Å."}, {"method": "r²SCAN+rVV10, roughly, in the small cell", "above_the_lowest_eV": 0.72, "net_spin_μB": 1, "structure": "One Y lies 1.85 Å beyond the sheet's outer plane of atoms, in a hollow, with 2 Se at 2.81 and 2.86 Å and 2 Ge at 2.89 and 2.92 Å. Of the host's atoms, these have drawn apart: Ge–Se from 2.52 to 3.33 Å."}, {"method": "r²SCAN+rVV10, roughly, in the small cell", "above_the_lowest_eV": 0.79, "net_spin_μB": 3, "structure": "One Y lies 1.58 Å beyond the sheet's outer plane of atoms, in a hollow, with 2 Se at 2.67 and 2.73 Å and 2 Ge at 2.88 and 2.95 Å. Of the host's atoms, these have drawn apart: Ge–Se from 2.56 to 3.59 Å."}, {"method": "r²SCAN+rVV10, roughly, in the small cell", "above_the_lowest_eV": 1.01, "net_spin_μB": 3, "structure": "One Y lies 1.75 Å beyond the sheet's outer plane of atoms, in a hollow, with 2 Ge at 2.74 and 3.25 Å and 2 Se at 2.80 and 2.82 Å."}], "the_same_neutral_atoms_as_another_defect": {"lower_by_eV": {"HSE06": 2.24, "r²SCAN+rVV10": 2.13}, "method": "HSE06", "net_spin_μB": 1, "structure": "One Ge lies 1.29 Å beyond the sheet's outer plane of atoms, in a hollow, with 1 Se at 2.51 Å, 2 Ge at 2.59 Å and 1 Y at 3.17 Å. One Se lies 1.08 Å outwards and 0.92 Å sideways from a site of Se, with 3 Ge at 2.51 and 2.65 (×2) Å and 1 Y at 2.80 Å. One Y lies 0.98 Å inwards and 0.47 Å sideways from a site of Ge, with 5 Se at 2.80 (×3) and 3.01 (×2) Å and 5 Ge at 3.17, 3.43 (×2) and 3.67 (×2) Å. Those two sites are 2.53 Å apart. Of the host's atoms, these have drawn apart: Ge–Se from 2.57 to 3.13 Å and Ge–Se from 2.57 to 3.14 Å. The sheet bends by 0.5 Å across the cell."}, "run_times": ["r²SCAN+rVV10 single point in our DFT code (48 atoms): 20 s on 4 vCPUs (AMD EPYC).", "r²SCAN+rVV10 rough relaxations of the search, up to eight in turn, in our DFT code, 18 runs (49 atoms): 229 to 11,699 s each on 4 vCPUs (AMD EPYC 9755).", "relaxations with a learned potential, and not DFT (49 atoms): 10 s on one shared H100.", "r²SCAN+rVV10 single point in our DFT code, 6 runs (100 to 101 atoms): 39 to 214 s each on 16 vCPUs (AMD EPYC, AMD EPYC 9755, Intel Xeon 6975P-C).", "r²SCAN+rVV10 relaxation in our DFT code, 15 runs (101 atoms): 233 to 694 s each on 16 vCPUs (AMD EPYC 9755).", "HSE06 single point in our DFT code (100 atoms): 10 s on one H200.", "HSE06 relaxation in our DFT code, 16 runs (101 atoms): 13 to 40 s each on one H100.", "r²SCAN+rVV10 search for a lower electronic state in our DFT code, 7 runs (101 atoms): 385 to 1,291 s each on 16 vCPUs (AMD EPYC 9755, Intel Xeon 6975P-C, Intel Xeon Platinum 8488C).", "HSE06 search for a lower electronic state in our DFT code, 7 runs (101 atoms): 32 to 67 s each on one H100.", "screened hybrid single point in our DFT code (100 atoms): 30 s on one H200.", "screened hybrid single point with a search for a lower electronic state in our DFT code, 4 runs (101 atoms): 54 to 123 s each on one H100.", "rev-vdW-DF2 single point in our DFT code (100 atoms): 35 s on 16 vCPUs (AMD EPYC).", "rev-vdW-DF2 relaxation with a search for a lower electronic state in our DFT code, 4 runs (101 atoms): 246 to 604 s each on 16 vCPUs (AMD EPYC 9755, Intel Xeon 6975P-C).", "r²SCAN+rVV10 spin–orbit single point in our DFT code (100 atoms): 13 s on one H200.", "r²SCAN+rVV10 spin–orbit single point with a search for a lower electronic state in our DFT code, 4 runs (101 atoms): 18 to 44 s each on one H100."]}